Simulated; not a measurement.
{"formula": "Cs3U3NpS8", "space_group": "R-3m", "property": "plasma frequency and Fermi velocity", "method": {"name": "r²SCAN+rVV10", "program": "The DFT code and BoltzTraP2 26.3.1", "known_error": "In our tests on 28 metals, its plasma frequencies missed the measured ones by 13% in the median and were mostly too high, most of all in the magnets Fe and FeSn, at 1.7 and 2.6 times the measured."}, "notes": ["BoltzTraP2 interpolated the bands from 366 irreducible k-points. The sums over the Fermi surface are at 300 K, without spin–orbit coupling. The plasma frequency is Drude's, unscreened. All electrons are taken to have one mean free path λ, which isn't calculated. Correlations that make electrons heavier are left out.", "In reality an actinide's 5f bands are much changed by spin–orbit coupling and by correlation, which are left out, so these figures are only a rough guide wherever those bands reach the Fermi level.", "These are the figures of the magnetic order that is given, and can change much with that order.", "The remaining notes are on the crystal's structure and ground state.", "A partly filled 5f shell has several states in r²SCAN, and a calculation can end in one that is up to 0.1 eV per atom above the lowest, with another gap and another ranking of the magnetic orders.", "The ground state's moments on uranium and neptunium are the spins alone, without the orbital moments that spin–orbit coupling brings. The real moments on uranium and neptunium, and their order, may be quite different, or they may vanish.", "r²SCAN puts the filled 5f levels of uranium and neptunium too high and the empty ones too low, which can close a gap, and then makes its magnetic order unreliable.", "r²SCAN+rVV10 can give a metal moments that are too large, or that the real one lacks, and can choose the wrong order."], "caution": "The crystal's structure or ground state is in some doubt; see the notes after the results.", "structure": {"cell": {"a": 8.222, "c": 24.323}, "sites": [["Cs", "9d", 0.5, 0, 0.5], ["U", "9e", 0.5, 0, 0], ["Np", "3a", 0, 0, 0], ["S", "6c", 0, 0, 0.2722], ["S", "18h", 0.1652, 0.8348, 0.6064]], "relaxed_in": "r²SCAN+rVV10", "starting_structure": "a calculated one from the Alexandria database"}, "values": {"plasma_frequency_eV": 1.25, "rms_fermi_velocity_1e5_m_per_s": 2.74, "resistivity_times_mean_free_path_1e-16_ohm_m2": 88.5, "lowest_plasma_frequency_eV": 0.21, "highest_plasma_frequency_eV": 1.52, "resistivity_times_mean_free_path_along_best_axis_1e-16_ohm_m2": 60.0, "resistivity_times_mean_free_path_along_worst_axis_1e-16_ohm_m2": null, "spin_polarisation_of_current_percent": 100}, "ground_state": {"method": "r²SCAN+rVV10", "program": "dft", "energy_above_hull_meV_per_atom": 0, "magnetic_order": "ferromagnetic", "kind_of_order_is_decided_in_this_method": false}, "notes_on_the_results": {"notes": ["The plasma frequency is 1.52 eV in the ab plane and 0.21 along c, with a root mean square of 1.25.", "The resistivity times λ is 60.0 × 10⁻¹⁶ Ω m² in the ab plane and 1700 along c, with a harmonic mean of 88.5. A product of over 999 isn't given as a value, since it is only rough, and the k-mesh's noise can make it far too low.", "The mean plasma frequency is 1.25 eV for the majority spin and 0.00 eV for the minority spin, which add in squares. In these sums the two spins have 0.25 and 0.00 states per eV and atom. With one relaxation time, the current's spin polarisation is 100%, in favour of the majority spin.", "The remaining notes are on the crystal's structure and ground state.", "The magnetic order is undecided, since the lowest states are too close to rank with confidence."]}, "run_times": {"this_property": ["r²SCAN+rVV10 single point with band energies, 7 runs (15 atoms, 200 k-points, spin-polarised): from 2.1 min to 5.6 min (both of those: bands at 320 k-points) on 16 vCPUs, summing to 26 min.", "BoltzTraP2, band interpolation and Boltzmann transport, 4 runs (15 atoms, 9 bands): from 2 s (28 irreducible k-points) to 4 s (366 irreducible k-points) on 4 vCPUs, summing to 12 s.", "Together these used 6.9 vCPU-hours."]}}